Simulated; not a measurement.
{"formula": "BaCuSeF", "space_group": "P4/nmm", "property": "point defect", "of": {"defect": "Mg on Cu's site"}, "method": {"name": "r²SCAN supercell at one k-point, searched from several starting structures in PBEsol, corrected for its size, and set against HSE06's band edges", "program": "VASP 6.6.1, with our DFT code for the band edges and the permittivity, and pydefect 0.10.1 for the correction", "known_error": "Twenty donors' levels were 0.15 eV from measured ones on average, but the seven deeper than 0.1 eV were 0.4 off and the worst 1.4; formation energies were 0.5 eV off for Schottky and Frenkel pairs, nearly all in halides, and a like calculation of neutral oxygen vacancies was 0.8 eV off."}, "notes": ["Charges from +1 to −1 were calculated, in a supercell of 64 atoms whose images lie 11.9 Å apart. There, at one mean-value k-point, away from Γ, VASP relaxed nine defect structures with PBEsol, and then, with r²SCAN, the best at each charge that the defect held. A relaxation stops, often at its first step in the second functional, once it is predicted to gain under 4 meV more in the first or 8 meV in the second, and that gain is counted. One that runs out of steps may have up to 50 meV left. The size correction (after Kumagai and Oba) uses a static permittivity of 12.3 to 13.3 by axis.", "F₂ is taken as no richer than at 1000 K and 1 bar, and all else is at 0 K.", "This Mg has its usual valence at a charge of +1, so at −1 the last electrons may be trapped on the host's atoms beside it, or lie in its own 3s shell. Only the nearest neighbours are listed, so longer bonds may be left out. HSE06 often makes so wide a gap too narrow, by a few tenths of an eV or, in the widest, by over 2 eV, so levels may lie further from one edge or both than is given, and one just inside the true gap may be missed. The edges' error also passes into the formation energies of charged states, and of those with a shallow or localised carrier.", "The remaining notes are on the crystal's structure and ground state.", "r²SCAN puts Cu's and Ag's filled d levels too high, so such a compound's gap is typically 0.6 to 1.1 eV too narrow, and can close."], "values": {"host_band_gap_eV": 2.55, "stable_charges": [1, -1], "transition_levels": [{"charges": "+1/-1", "above_valence_band_eV": 2.32, "below_conduction_band_eV": 0.23}], "formation_energy_with_fermi_level_at_valence_band_top_eV": {"+1": 0.76, "0": 3.2, "-1": 5.41}, "formation_energy_with_fermi_level_in_mid_gap_eV": 2.03, "growth_for_these_energies": {"favours_the_defect": "most", "chemical_potentials_from_elements_at_0_K_eV": {"Mg": -3.04, "Cu": 0.0}, "in_equilibrium_with": ["elemental Cu", "solid BaSe from the Materials Project", "solid MgF₂ from the Materials Project"]}, "capture_of_a_carrier": {"charge_before": -1, "captures": "hole", "zero_phonon_line_eV": 2.2, "relaxation_energy_eV": 0.69, "mean_phonon_energy_meV": 19, "huang_rhys_factor": 36.4, "classical_barrier_to_nonradiative_capture_eV": 0.83, "emission_peak_if_radiative_eV": 1.51, "emission_width_at_300_K_eV": 0.46}}, "structure": {"origin_choice": 2, "cell": {"a": 4.221, "c": 9.17}, "sites": [["Ba", "2c", 0.25, 0.25, 0.3288], ["Cu", "2a", 0.75, 0.25, 0], ["Se", "2c", 0.25, 0.25, 0.8483], ["F", "2b", 0.75, 0.25, 0.5]], "relaxed_in": "r²SCAN", "starting_structure": "a calculated one from the Materials Project"}, "ground_state": {"method": "r²SCAN", "program": "our DFT code", "energy_above_hull_meV_per_atom": 0, "magnetic_order": "none"}, "notes_on_the_results": {"notes": ["Aligned by the mean electrostatic potential, HSE06's valence-band top lies 0.64 eV below r²SCAN's, and its conduction-band bottom 0.16 eV above r²SCAN's, whose gap is 1.75 eV with the supercell's settings. Unless it is said below, a deep level stays put while those edges move, so its depth changes by that edge's shift.", "The level (+1/−1) takes more than one electron at once (negative U), and there the charge 0 lies 0.12 eV higher.", "At a charge of +1, it has 4 Se at 2.54 Å and 4 Cu at 3.06 Å, where Cu had 4 Se at 2.53 Å and 4 Cu at 2.99 Å. At a charge of −1, it has 5 Cu at 2.61 to 3.52 Å, 4 Se at 2.62 to 2.80 Å and 2 Ba at 3.56 to 3.65 Å, where Cu had 4 Se at 2.53 Å, 4 Cu at 2.99 Å and 2 Ba at 3.68 Å, and lies 0.5 Å off the site, and one Cu atom has moved 1.2 Å towards the defect's site.", "At a charge of −1 the defect can capture a hole from the valence-band top, which frees 2.20 eV. The atoms then move, by 7.0 amu^½ Å in mass-weighted distance, and give 0.69 eV to phonons, so the emission peaks at 1.51 eV. Of that relaxation, 0.18 eV is the correction for the cell's size, mostly for the ions' polarisation beyond it. The motion and its forces are only those within the cell. By the forces that set off that motion, the phonons' mean energy is 19 meV, and so the Huang–Rhys factor is 36. That makes the band 0.27 eV wide at half its height in the cold, and 0.46 eV at 300 K. The two states' parabolas cross 0.83 eV up, which is the classical barrier to capture without light. Any error in HSE06's gap passes into these energies. This capture is at the level (0/−1), 2.20 eV above the valence-band top and 0.34 eV below the conduction-band bottom. That isn't among the levels above, since the state at a charge of 0 misses being stable by 0.12 eV where it comes nearest. In that state, with one unpaired electron and 55% of the atoms' spin on two Cu, one Se and one Ba, it has 4 Se at 2.55 to 2.69 Å and 3 Cu at 2.83 to 2.88 Å, where Cu had 4 Se at 2.53 Å and 4 Cu at 2.99 Å (of which 2 Cu are now 3.28 to 3.32 Å away), and lies 0.4 Å off the site, and one Cu atom has moved 1.1 Å towards the defect's site. Stiff modes rule the phonons' mean energy, so the Huang–Rhys factor is a lower bound. In our tests in GaN, this method's emission peaks were 0.15 to 0.9 eV too low.", "At a charge of −1 the extra electrons spread widely from each of the search's usual starting structures that settled in PBEsol, whose conduction band lies too low. So four distorted starting structures were relaxed again at a k-point where that band lies 0.43 eV higher. The lowest structure that kept those electrons localised was relaxed in r²SCAN at the usual k-point, and kept them there too."]}, "run_times": {"this_property": ["Our DFT code, r²SCAN single point (8 atoms, 64 k-points): 8 s on 4 vCPUs (AMD EPYC).", "Our DFT code, HSE06 single point (8 atoms, 64 k-points): 27 s on 16 vCPUs (AMD EPYC).", "Our DFT code, r²SCAN single point with band energies (8 atoms, 128 k-points, bands at 4 k-points): 11 s on 4 vCPUs (AMD EPYC).", "Our DFT code, r²SCAN DFPT Γ-point phonons, permittivity and Born charges with their ground state (8 atoms, 100 k-points, further k-points of its own for the field's response): 45 s on 16 vCPUs (AMD EPYC).", "pydefect, finite-size charge corrections, 13 runs: 2 to 4 s each on 4 vCPUs, summing to 34 s.", "Its runs, timed or not, include those on the perfect crystal, and any on an element, but not those behind its hull of competing phases."]}}